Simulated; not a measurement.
{"formula": "Ba6W2ON6", "space_group": "R-3", "property": "relaxed structure and formation energy", "method": {"name": "r²SCAN", "program": "dft", "known_error": "On compounds other than oxides and halides in our tests, it missed measured formation enthalpies by 0.06 eV per atom and volumes by 1.6% on average. Its competing phases and elements may have used any of our builds. Put on one zero, their energies agreed within 0.13 meV per atom in nine of ten, but about one magnetic run in fifty ended in another state."}, "notes": ["A learned potential took the relaxation's first steps, and DFT finished it. No distortion of lower symmetry was looked for, except any that an order of spins or orbitals brings, so the crystal may be unstable against one.", "The values with spin–orbit coupling rest on a further run, with no atom moved. All the others leave it out.", "The hull is built from a list of measured and predicted phases of these elements, in the same method. Most of those were relaxed by a learned potential and then loosely by DFT, which in a few left the potential's cell as it was.", "In our tests the cohesive energies of 22 transition metals missed by 0.4 eV per atom on average, and a compound carries its elements' errors in proportion.", "The formation energy is relative to bcc Ba, bcc W, O₂ molecules and N₂ molecules.", "Our list of phases has no other structure of this formula, so none was compared."], "structure": {"cell": {"a": 8.127, "c": 17.644}, "sites": [["Ba", "18f", 0.0237, 0.4331, 0.7499], ["W", "6c", 0, 0, 0.2527], ["O", "3a", 0, 0, 0], ["N", "18f", 0.0171, 0.2344, 0.2413]], "relaxed_in": "r²SCAN", "before_relaxation": {"source": "a calculated one from the Open Quantum Materials Database", "space_group": "R-3", "cell": {"a": 8.159, "c": 17.474}, "sites": [["Ba", "18f", 0.0229, 0.4316, 0.7503], ["W", "6c", 0, 0, 0.2555], ["O", "3a", 0, 0, 0], ["N", "18f", 0.0134, 0.2338, 0.2439]]}}, "values": {"formation_energy_eV_per_atom": -1.201, "energy_above_hull_meV_per_atom": 80, "cohesive_energy_eV_per_atom": 5.18, "band_gap_eV": 1.06, "gap_is_direct": false, "least_direct_gap_eV": 1.26, "density_g_per_cm3": 6.38, "volume_Å3_per_atom": 22.43, "magnetic_order": "none", "formation_energy_with_spin_orbit_eV_per_atom": -1.196, "band_gap_with_spin_orbit_eV": 1.06, "least_direct_gap_with_spin_orbit_eV": 1.26, "dimensions_of_bonding": 3, "is_polar": false, "nearest_neighbours_Å": {"W–N": 1.85, "Ba–O": 2.7}, "neighbours": {"Ba": "1 O at 2.70 Å and 5 N at 2.84 to 3.27 Å", "W": "3 N at 1.85 Å [WN₃ trigonal plane]", "O": "6 Ba at 2.70 Å", "N": "1 W at 1.85 Å and 5 Ba at 2.84 to 3.27 Å"}, "shortest_distances_of_other_pairs_Å": {"Ba–W": 3.43, "Ba–Ba": 3.71}, "lowest_mixture_of_other_formulas": [{"formula": "Ba3WN4", "space_group": "Pbca", "share_of_atoms": 0.8, "formation_energy_eV_per_atom": -1.139, "structure_is_from": "the Materials Project"}, {"formula": "Ba2O", "space_group": "Ibam", "share_of_atoms": 0.1, "formation_energy_eV_per_atom": -1.86, "structure_is_from": "our own calculations"}, {"formula": "BaO", "space_group": "Fm-3m", "share_of_atoms": 0.067, "formation_energy_eV_per_atom": -2.759, "structure_is_from": "the Materials Project"}, {"formula": "W", "share_of_atoms": 0.033}], "energy_above_that_mixture_meV_per_atom": 80}, "notes_on_the_results": {"notes": ["Through its 1 O and 5 N, Ba shares faces with 2 Ba, edges with 6 Ba and 1 W, and corners with 7 Ba (Ba–N/O–Ba 101 to 180°) and 3 W. Through its 3 N, W shares edges with 3 Ba, and corners with 9 Ba.", "No moments survive from a start with parallel spins.", "The band gap is indirect, from a point near k = (0, 0, 1.33) to the zone-boundary point k = (0, 0.5, 1). The least direct gap lies at the zone-boundary point k = (0, 0.5, 1). Here k is in the reciprocal axes of the conventional cell.", "At its size, the gap in r²SCAN is typically 20 to 40% too narrow, by our tests, and can be under half the real one."]}, "run_times": {"relaxation_and_ground_state": ["The learned potential PET-MAD, first guess at the structure, which DFT may not use (15 atoms): 16 s on 4 vCPUs (AMD EPYC).", "r²SCAN single point, 3 runs (15 atoms): from 8 s (3×3×3 k-mesh) to 19 s (5×5×5 k-mesh) on 4 vCPUs (AMD EPYC), summing to 40 s.", "r²SCAN relaxation (15 atoms, 3×3×3 k-mesh, 6 steps): 16 s on 4 vCPUs (AMD EPYC).", "r²SCAN single point with band energies, 2 runs (15 atoms, 3×3×3 k-mesh): 9 s (bands at 48 k-points) and 9 s (bands at 40 k-points) on 16 vCPUs (AMD EPYC).", "r²SCAN single point with band energies (15 atoms, 3×3×3 k-mesh, bands at 15 k-points): 8 s on 4 vCPUs (AMD EPYC).", "r²SCAN+SOC single point with band energies (15 atoms, 3×3×3 k-mesh, bands at 10 k-points): 11 s on 16 vCPUs (AMD EPYC).", "Together these used 13 vCPU-minutes."]}}